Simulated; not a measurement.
{"formula": "NiTeO3", "space_group": "Pnma", "property": "band gap and magnetic moments under pressure", "method": {"name": "r²SCAN+U (U = 2.4 eV on Ni), from cells of slightly less and more volume with the shape and atoms relaxed, at 0 K", "program": "dft", "known_error": "In our tests of r²SCAN on nine mostly stiff crystals without moments, the gap's dE/d ln V was on average 1.0 eV from the measured one and its dE/dP 7 meV per GPa, though a soft crystal's error per GPa can be many times that, and those tests say nothing of a magnet's slopes."}, "notes": ["The slopes leave out spin–orbit coupling, which can change them.", "The remaining notes are on the crystal's structure and ground state.", "In our tests on oxides of divalent Mn or Ni, the gap in r²SCAN with a U was mostly too narrow, by up to 1.8 eV.", "r²SCAN+U can choose the wrong magnetic order, or give one to a crystal that really has none."], "caution": "Some of these results are doubtful; see the notes after them.", "values": {"gap_slope_with_pressure_meV_per_GPa": 2.8, "gap_slope_with_log_volume_eV": -0.32, "least_direct_gap_slope_with_log_volume_eV": -0.64, "log_moment_slope_with_log_volume": 0.07, "hydrostatic_bulk_modulus_GPa": 114}, "structure": {"cell": {"a": 5.977, "b": 7.512, "c": 5.231}, "sites": [["Ni", "4a", 0, 0, 0], ["Te", "4c", 0.0146, 0.25, 0.4847], ["O", "4c", 0.4468, 0.25, 0.6587], ["O", "8d", 0.1805, 0.5634, 0.6413]], "relaxed_in": "r²SCAN+U (U = 2.4 eV on Ni)", "starting_structure": "a calculated one from the Materials Project"}, "ground_state": {"method": "r²SCAN+U", "program": "dft", "energy_above_hull_meV_per_atom": 44, "band_gap_eV": 2.89, "band_gap_with_spin_orbit_eV": 2.86, "magnetic_order": "antiferromagnetic"}, "notes_on_the_results": {"notes": ["With 2% less and more volume (steps of 0.02 in ln V), and the shape and atoms relaxed, in the same magnetic order, the pressure changes by +2.39 and −2.16 GPa, which is a bulk modulus of 114 GPa. Each 1% of volume changes a by 0.32%, b by 0.40% and c by 0.27%.", "The r²SCAN+U gap changes by +5 meV when squeezed and by −8 meV when stretched, so dE/d ln V is −0.32 eV and dE/dP is 2.8 meV per GPa.", "The least direct gap changes by +12 meV when squeezed and by −14 meV when stretched, so its dE/d ln V is −0.64 eV and its dE/dP is 5.6 meV per GPa.", "The integral of the spin density's size, which is 0.39 μB per atom, changes by −0.15% when squeezed and by +0.13% when stretched, so d ln m/d ln V is 0.07.", "A slope of under 1 eV in the volume is within the method's error, so even its sign is unsure.", "The remaining notes are on the crystal's structure and ground state.", "Learned potentials relaxed some other structures of this formula and put them higher, and DFT didn't calculate them, so one may still be lower."]}, "run_times": {"this_property": ["r²SCAN+U relaxation in a fixed cell, 6 runs (20 atoms, 160 k-points, spin-polarised): from 50 s to 97 s (both of those: 4 steps) on 16 vCPUs (Intel Xeon), summing to 8.3 min.", "r²SCAN+U single point with band energies, 3 runs (20 atoms, 160 k-points, bands at 49 k-points, spin-polarised): 33 to 49 s each on 16 vCPUs (Intel Xeon), summing to 1.9 min.", "Together these used 2.7 vCPU-hours."]}}